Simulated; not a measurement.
{"series": "Gd on Al's site in different crystals, at a charge of 0, as a scatterer of heat", "what_changes": "the host, in order of its own conductivity", "about": "These values are gathered from the members' own records, and the series may have further members that aren't given here. A pair of members is compared in the methods that have both. The methods disagree on it if two put it in opposite orders, each by more than any stated margin, and it's otherwise too close to tell if one is within that margin. Signs are counted likewise. A percentage is null where the mean size is within the margin. Agreement between methods doesn't show that they're right.", "quantities": [{"quantity": "the thermal resistivity that 1e20 defects per cm³ add at 300 K, in m K/kW", "methods_and_checks": ["Each value is from VASP's force constants in that method, our T-matrix for one defect, and phono3py's Boltzmann equation, with our own sum over the three lowest branches. HSE06 and PBEsol take part of their force constants from r²SCAN, so the three aren't independent. Scattering by free carriers is left out, and for dopants that give them the measured added resistivity is typically four times r²SCAN's. For other impurities r²SCAN's is typically off by a factor of 1.6, either way. Both missed our pass mark of 1.5. Defects nearly always lower the conductivity, so the tally of signs says little here."], "members": [{"member": "Al2O3", "r²SCAN": 13.5, "HSE06": 13.6, "PBEsol": 14.0}, {"member": "AlN", "r²SCAN": 6.11, "HSE06": 6.12, "PBEsol": 6.53}], "agreement": {"all methods": {"on_each_member's_sign": {"agree": 2, "disagree": 0}, "on_each_pair's_order": {"agree": 1, "disagree": 0}}, "HSE06 against r²SCAN": {"on_each_member's_sign": {"agree": 2, "disagree": 0}, "on_each_pair's_order": {"agree": 1, "disagree": 0}, "mean_difference": 0.055, "mean_absolute_difference_as_percent_of_the_mean_size": 0.6, "mean_absolute_difference_in_changes_between_members_as_percent_of_their_mean_size": 1.2}, "PBEsol against r²SCAN": {"on_each_member's_sign": {"agree": 2, "disagree": 0}, "on_each_pair's_order": {"agree": 1, "disagree": 0}, "mean_difference": 0.46, "mean_absolute_difference_as_percent_of_the_mean_size": 4.7, "mean_absolute_difference_in_changes_between_members_as_percent_of_their_mean_size": 1.1}}}, {"quantity": "the fall in the conductivity, as a mean over directions, at 300 K with 1e20 defects per cm³, in per cent", "methods_and_checks": ["Each value is from VASP's force constants in that method, our T-matrix for one defect, and phono3py's Boltzmann equation, with our own sum over the three lowest branches. HSE06 and PBEsol take part of their force constants from r²SCAN, so the three aren't independent. Scattering by free carriers is left out, and for dopants that give them the measured added resistivity is typically four times r²SCAN's. For other impurities r²SCAN's is typically off by a factor of 1.6, either way. Both missed our pass mark of 1.5. Defects nearly always lower the conductivity, so the tally of signs says little here."], "members": [{"member": "Al2O3", "r²SCAN": 34.4, "HSE06": 33.3, "PBEsol": 33.4}, {"member": "AlN", "r²SCAN": 67.5, "HSE06": 67.2, "PBEsol": 66.8}], "agreement": {"margin": 1.0, "all methods": {"on_each_member's_sign": {"agree": 2, "disagree": 0}, "on_each_pair's_order": {"agree": 1, "disagree": 0}}, "HSE06 against r²SCAN": {"on_each_member's_sign": {"agree": 2, "disagree": 0}, "on_each_pair's_order": {"agree": 1, "disagree": 0}, "mean_difference": -0.7, "mean_absolute_difference_as_percent_of_the_mean_size": 1.4, "mean_absolute_difference_in_changes_between_members_as_percent_of_their_mean_size": 2.4}, "PBEsol against r²SCAN": {"on_each_member's_sign": {"agree": 2, "disagree": 0}, "on_each_pair's_order": {"agree": 1, "disagree": 0}, "mean_difference": -0.85, "mean_absolute_difference_as_percent_of_the_mean_size": 1.7, "mean_absolute_difference_in_changes_between_members_as_percent_of_their_mean_size": 0.9}}}, {"quantity": "the guest's mean stiffness against being moved alone, as a change in per cent from that of the atom that it replaces", "methods_and_checks": ["Each value is from VASP's force constants in that method, our T-matrix for one defect, and phono3py's Boltzmann equation, with our own sum over the three lowest branches. HSE06 and PBEsol take part of their force constants from r²SCAN, so the three aren't independent. Scattering by free carriers is left out, and for dopants that give them the measured added resistivity is typically four times r²SCAN's. For other impurities r²SCAN's is typically off by a factor of 1.6, either way. Both missed our pass mark of 1.5."], "members": [{"member": "Al2O3", "r²SCAN": 30.0, "HSE06": 31.0, "PBEsol": 31.0}, {"member": "AlN", "r²SCAN": 8.0, "HSE06": 9.0, "PBEsol": 10.0}], "agreement": {"margin": 2.0, "all methods": {"on_each_member's_sign": {"agree": 2, "disagree": 0}, "on_each_pair's_order": {"agree": 1, "disagree": 0}}, "HSE06 against r²SCAN": {"on_each_member's_sign": {"agree": 2, "disagree": 0}, "on_each_pair's_order": {"agree": 1, "disagree": 0}, "mean_difference": 1.0, "mean_absolute_difference_as_percent_of_the_mean_size": 5.3, "mean_absolute_difference_in_changes_between_members_as_percent_of_their_mean_size": 0.0}, "PBEsol against r²SCAN": {"on_each_member's_sign": {"agree": 2, "disagree": 0}, "on_each_pair's_order": {"agree": 1, "disagree": 0}, "mean_difference": 1.5, "mean_absolute_difference_as_percent_of_the_mean_size": 7.9, "mean_absolute_difference_in_changes_between_members_as_percent_of_their_mean_size": 4.5}}}]}